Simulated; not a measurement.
{"formula": "KNb3O6(SeO3)2", "space_group": "Pbcm", "property": "electric field gradients and quadrupole couplings", "method": {"name": "r²SCAN", "program": "dft", "known_error": "In our tests on 74 crystals, 83 quadrupole couplings of various elements lay typically 10% from the measured ones, and within 25% four times in five, though small ones can be far off."}, "notes": ["The gradients are for atoms at rest. Vzz is the tensor's principal value of largest size. A coupling is the size of eQVzz/h, for the isotope's tabulated quadrupole moment Q (Stone, IAEA, INDC(NDS)-0833, 2021). A site's number counts its element's sites in the structure's order.", "The remaining notes are on the crystal's structure and ground state.", "The gap in r²SCAN is typically 20 to 30% too narrow, by our tests."], "values": {"sites": {"K": {"Vzz_1e21_V_per_m2": 1.06, "asymmetry": 0.63, "isotope": "39K", "quadrupole_coupling_size_MHz": 1.55, "highest_NQR_line_MHz": 0.825}, "Nb1": {"Vzz_1e21_V_per_m2": -3.71, "asymmetry": 0.37, "Vzz_axis": "towards a neighbouring O", "isotope": "93Nb", "quadrupole_coupling_size_MHz": 28.7, "highest_NQR_line_MHz": 4.73}, "Nb2": {"Vzz_1e21_V_per_m2": 6.34, "asymmetry": 0.62, "Vzz_axis": "at 87° to its shortest bond (to O)", "isotope": "93Nb", "quadrupole_coupling_size_MHz": 49.1, "highest_NQR_line_MHz": 7.92}, "Se": {"Vzz_1e21_V_per_m2": -34.8, "asymmetry": 0.02}, "O1": {"Vzz_1e21_V_per_m2": -3.45, "asymmetry": 0.64, "isotope": "17O", "quadrupole_coupling_size_MHz": 2.13, "highest_NQR_line_MHz": 0.599}, "O2": {"Vzz_1e21_V_per_m2": 0.6, "asymmetry": 0.41, "isotope": "17O", "quadrupole_coupling_size_MHz": 0.373, "highest_NQR_line_MHz": 0.109}, "O3": {"Vzz_1e21_V_per_m2": -0.84, "asymmetry": 0.4, "isotope": "17O", "quadrupole_coupling_size_MHz": 0.518, "highest_NQR_line_MHz": 0.151}, "O4": {"Vzz_1e21_V_per_m2": 13.7, "asymmetry": 0.19, "isotope": "17O", "quadrupole_coupling_size_MHz": 8.48, "highest_NQR_line_MHz": 2.53}, "O5": {"Vzz_1e21_V_per_m2": 13.5, "asymmetry": 0.15, "isotope": "17O", "quadrupole_coupling_size_MHz": 8.35, "highest_NQR_line_MHz": 2.49}, "O6": {"Vzz_1e21_V_per_m2": -3.23, "asymmetry": 0.4, "isotope": "17O", "quadrupole_coupling_size_MHz": 2.0, "highest_NQR_line_MHz": 0.582}, "O7": {"Vzz_1e21_V_per_m2": 14.3, "asymmetry": 0.32, "isotope": "17O", "quadrupole_coupling_size_MHz": 8.84, "highest_NQR_line_MHz": 2.6}}}, "structure": {"cell": {"a": 3.981, "b": 14.912, "c": 17.287}, "sites": [["K", "4d", 0.2071, 0.0685, 0.25], ["Nb", "4d", 0.2631, 0.7894, 0.25], ["Nb", "8e", 0.2584, 0.6482, 0.0669], ["Se", "8e", 0.4104, 0.0817, 0.6013], ["O", "4c", 0.6859, 0.25, 0], ["O", "4d", 0.1904, 0.2977, 0.25], ["O", "8e", 0.1916, 0.1419, 0.0675], ["O", "8e", 0.3037, 0.5669, 0.5289], ["O", "8e", 0.3071, 0.6039, 0.673], ["O", "8e", 0.3134, 0.7034, 0.168], ["O", "8e", 0.3204, 0.5259, 0.128]], "relaxed_in": "r²SCAN", "starting_structure": "a calculated one from the Materials Project"}, "ground_state": {"method": "r²SCAN", "program": "dft", "energy_above_hull_meV_per_atom": 0, "magnetic_order": "none"}, "notes_on_the_results": {"notes": ["By Löwdin's projections, Nb1's d orbitals hold 3.02 electrons, and dxy + dx²−y² − (dxz + dyz)/2 − dz² is −0.12, with z along the axis of Vzz; Nb2's d orbitals hold 3.00 electrons, and dxy + dx²−y² − (dxz + dyz)/2 − dz² is +0.10, with z along the axis of Vzz. These counts move charge from anions to cations, so they compare only between sites with like neighbours, and to about 0.03 electron. A positive imbalance makes Vzz more positive, but uneven p orbitals, which aren't counted, often outweigh it."]}, "run_times": {"this_property": ["r²SCAN single point with electric field gradients (72 atoms, 60 k-points): 31 s on 16 vCPUs (AMD EPYC).", "r²SCAN single point (72 atoms, 60 k-points): 1.7 min on 16 vCPUs (Intel Xeon).", "Together these used 36 vCPU-minutes."]}}